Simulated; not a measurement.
{"formula": "C10H16CuIN4S2", "space_group": "C2/c", "property": "spin–orbit splittings at the band edges", "method": {"name": "r²SCAN with spin–orbit coupling", "program": "dft", "known_error": "In our tests on 11 semiconductors with no atom heavier than tellurium, r²SCAN's split-off energies were typically 5% under the measured ones (in Carrier and Wei, arXiv:cond-mat/0403409), while its gaps are usually too narrow, and its spin splittings have had only one test against measurement (Sakano et al., arXiv:1205.3005)."}, "notes": ["The bands, and so the gap, were made self-consistent with spin–orbit coupling, with no atom moved.", "The crystal has an inversion, which with time reversal keeps every level twofold, so no band's spins are split.", "Coordinates of k are in the reciprocal axes of the conventional cell.", "The remaining notes are on the crystal's structure and ground state.", "r²SCAN binds monovalent Cu in halides too weakly against divalent Cu and the metal, by 0.3 to 0.5 eV for each Cu atom in our tests against measurement. So it makes the real CuCl, CuBr and CuI unstable, and halides with less Cu too stable.", "r²SCAN+rVV10 puts Cu's and Ag's filled d levels too high, so such a compound's gap is typically 0.6 to 1.1 eV too narrow, and can close."], "structure": {"cell": {"a": 14.984, "b": 10.61, "c": 10.969, "beta": 120.12}, "sites": [["N", "8f", 0.1164, 0.221, 0.3983], ["N", "8f", 0.1657, 0.2292, 0.2432], ["H", "8f", 0.0231, 0.1043, 0.4409], ["H", "8f", 0.0604, 0.2501, 0.535], ["H", "8f", 0.0995, 0.4205, 0.4166], ["H", "8f", 0.1503, 0.124, 0.5828], ["H", "8f", 0.1637, 0.4306, 0.2206], ["H", "8f", 0.1609, 0.1052, 0.0927], ["H", "8f", 0.1782, 0.2664, 0.0667], ["H", "8f", 0.2172, 0.322, 0.8], ["Cu", "4e", 0, 0.9105, 0.25], ["C", "8f", 0.0858, 0.1721, 0.4952], ["C", "8f", 0.1202, 0.3463, 0.3686], ["C", "8f", 0.1449, 0.1483, 0.3216], ["C", "8f", 0.1507, 0.3516, 0.2715], ["C", "8f", 0.1993, 0.1923, 0.1452], ["S", "8f", 0.1553, 0.0122, 0.8257], ["I", "4e", 0, 0.6697, 0.25]], "relaxed_in": "r²SCAN+rVV10", "starting_structure": "a measured one from the Crystallography Open Database"}, "values": {"r²SCAN_gap_without_the_coupling_eV": 3.13, "r²SCAN_gap_with_the_coupling_eV": 3.11, "valence_top_at": "Γ", "conduction_bottom_at": "near k = (0.42, 0.5, −0.42)", "valence_spin_splitting_meV": 0, "valence_spin_splitting_coefficient_α_eV_Å": 0, "conduction_spin_splitting_meV": 0, "conduction_spin_splitting_coefficient_α_eV_Å": 0}, "ground_state": {"method": "r²SCAN+rVV10", "program": "dft", "energy_above_hull_meV_per_atom": 179, "magnetic_order": "none"}, "notes_on_the_results": {"notes": ["Without the coupling, neither edge is a threefold level that lies clear of the other bands, so no split-off energy is given."]}, "run_times": {"this_property": ["r²SCAN single point, 2 runs (68 atoms): 16 s (16 k-points) and 30 s (60 k-points) on 16 vCPUs (Intel Xeon).", "r²SCAN single point with band energies, 2 runs (68 atoms, 16 k-points): 22 s (bands at 27 k-points) and 82 s (bands at 52 k-points) on 16 vCPUs (Intel Xeon).", "r²SCAN+SOC single point with band energies (68 atoms, 16 k-points, with a search for the band edges over many further k-points): 54 s on 16 vCPUs (Intel Xeon).", "Together these used 54 vCPU-minutes."]}}